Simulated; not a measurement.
{"formula": "LaIn2", "space_group": "Imma", "property": "relaxed structure and formation energy", "method": {"name": "r²SCAN", "program": "dft", "known_error": "On alloys and other crystals with few anions or none in our tests, it missed measured formation enthalpies by 0.05 eV per atom and volumes by 1.5% on average."}, "notes": ["A learned potential took the relaxation's first steps, and DFT finished it. No distortion of lower symmetry was looked for, except any that an order of spins or orbitals brings, so the crystal may be unstable against one.", "The hull is built from a list of measured and predicted phases of these elements, in the same method. Most of those were relaxed by a learned potential and then loosely by DFT, which in a few left the potential's cell as it was.", "The states at the Fermi level are averaged over about 0.1 eV.", "The formation energy is relative to double hcp La and tetragonal In."], "caution": "Some of these results are doubtful; see the notes after them.", "values": {"formation_energy_eV_per_atom": -0.671, "energy_above_hull_meV_per_atom": 0, "cohesive_energy_eV_per_atom": 3.58, "band_gap_eV": 0.0, "states_at_fermi_level_per_eV_per_atom": 0.43, "unenhanced_sommerfeld_coefficient_mJ_per_K2_per_mol_of_atoms": 1.02, "density_g_per_cm3": 7.17, "volume_Å3_per_atom": 28.45, "magnetic_order": "ferromagnetic", "kind_of_order_is_decided_in_this_method": true, "net_moment_μB_per_formula_unit": 0.38, "dimensions_of_bonding": 3, "is_polar": false, "nearest_neighbours_Å": {"In–In": 2.91, "La–In": 3.48}, "neighbours": {"La": "12 In (8 at 3.48, 2 at 3.50 and 2 at 3.99 Å) and 2 La at 4.03 Å", "In": "4 In (2 at 2.91, 1 at 3.04 and 1 at 3.06 Å) and 6 La (4 at 3.48, 1 at 3.50 and 1 at 3.99 Å)"}, "lowest_mixture_of_other_formulas": [{"formula": "La3In5", "space_group": "Cmcm", "share_of_atoms": 0.667, "formation_energy_eV_per_atom": -0.686, "structure_is_by_analogy": true}, {"formula": "LaIn3", "space_group": "P6_3/mmc", "share_of_atoms": 0.333, "formation_energy_eV_per_atom": -0.598, "structure_is_by_analogy": true}], "energy_above_that_mixture_meV_per_atom": -14}, "structure": {"cell": {"a": 4.778, "b": 7.749, "c": 9.223}, "sites": [["La", "4e", 0, 0.25, 0.0598], ["In", "8h", 0, 0.0536, 0.6598]], "relaxed_in": "r²SCAN", "before_relaxation": {"source": "a calculated one from the Materials Project", "space_group": "Imma", "cell": {"a": 4.782, "b": 7.74, "c": 9.224}, "sites": [["La", "4e", 0, 0.25, 0.0595], ["In", "8h", 0, 0.0532, 0.6598]]}}, "notes_on_the_results": {"notes": ["Learned potentials relaxed some other structures of this formula and put them higher, and DFT didn't calculate them, so one may still be lower. The nearest are in space groups P6/mmm and Fd-3m, and are estimated to lie about 15 and 65 meV per atom higher.", "The relaxed crystal is itself among the listed phases, one from the Materials Project, and the Materials Project or the COD lists a sample in its space group.", "DFT often gives a metal weak moments that the real one lacks, so this one's may not be real."]}, "run_times": {"relaxation_and_ground_state": ["r²SCAN single point, 10 runs (6 atoms): from 11 s (288 k-points, light settings) to 81 s (72 k-points, spin-polarised) on 4 vCPUs, summing to 7.8 min.", "r²SCAN single point, 10 runs (spin-polarised): from 17 s (12 atoms, 180 k-points, light settings) to 59 s (12 atoms, 160 k-points, light settings) on 16 vCPUs, summing to 5.8 min.", "r²SCAN relaxation (6 atoms, 256 k-points, 7 steps): 84 s on 4 vCPUs (Intel Xeon).", "r²SCAN relaxation (6 atoms, 256 k-points, spin-polarised, 4 steps): 20 s on 16 vCPUs (AMD EPYC).", "r²SCAN single point with band energies (6 atoms, 576 k-points, bands at 228 k-points, spin-polarised): 21 s on 16 vCPUs (AMD EPYC).", "Together these used 2.4 vCPU-hours."]}}